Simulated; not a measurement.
{"formula": "SiO2", "space_group": "P6_322", "property": "orbital make-up of the electronic states", "method": {"name": "r²SCAN, with Löwdin's projections of the states", "program": "our DFT code", "known_error": "In our tests on 61 crystals, our DFT code and VASP agreed within 0.05 eV on a centre and 1 point on a share nine times in ten, but another choice of orbitals often changes a share by 10 to 60% of itself, and typically moves a centre by 0.1 eV, or by 0.3 for an early metal's d and 0.7 for a metal's p."}, "notes": ["Our DFT code projects the states on free atoms' orbitals, made orthogonal by Löwdin's method, and our own script averages over energy, so counts and shares are approximate.", "A shell's centre is the mean energy of the middle 80% of its filled states, over all its element's atoms, and its marks are the means around their 10% and 90% points. Its count includes its share of the bonds, so a formally empty shell has one too.", "What a shell has below the lowest energy that is counted, as in the 2s bands of N, O and F, is left out, so its count can be short.", "Energies are from the valence-band top, and states are counted down to −12 eV. A shell may have gaps between its marks, so its centre is a mean and needn't be a level. Weight in a distant band can pull a mark far out, and the centre too.", "The shares of the highest filled and the lowest empty state are means over any states that are degenerate with them. Those within 0.3 eV can differ, since a flatter band nearby can outweigh that state.", "The remaining notes are on the crystal's structure and ground state.", "The gap in r²SCAN is typically 20 to 30% too narrow, by our tests."], "caution": "Some of these results are doubtful; see the notes after them.", "values": {"filled_shells": {"Si 3p": {"electrons_per_atom": 0.9, "centre_eV": -4.73, "lower_mark_eV": -7.0, "upper_mark_eV": -1.9}, "O 2p": {"electrons_per_atom": 5.2, "centre_eV": -2.84, "lower_mark_eV": -6.9, "upper_mark_eV": -0.6}}, "shares_within_0.3_eV_of_the_valence_band_top_percent": {"O 2p": 99, "the rest": 1}, "shares_within_0.3_eV_of_the_conduction_band_bottom_percent": {"Si 3p": 7, "O 2p": 2, "the rest": 91}, "shares_of_the_highest_filled_state_percent": {"O 2p": 99, "the rest": 1}, "shares_of_the_lowest_empty_state_percent": {"O 2p": 1, "the rest": 99}}, "structure": {"cell": {"a": 5.035, "c": 8.565}, "sites": [["Si", "4f", "1/3", "2/3", 0.063], ["O", "2c", "1/3", "2/3", 0.25], ["O", "6g", 0.4129, 0, 0]], "relaxed_in": "r²SCAN", "starting_structure": "a calculated one from the Materials Project"}, "ground_state": {"method": "r²SCAN", "program": "our DFT code", "energy_above_hull_meV_per_atom": 13, "magnetic_order": "none"}, "notes_on_the_results": {"notes": ["The rest of the states lies in shells that aren't named, such as most elements' outer s, or in no orbital, as between the atoms. At the conduction-band bottom it is so large that the named shells are a poor description.", "The remaining notes are on the crystal's structure and ground state.", "The crystal lies 13 meV per atom above another structure of this formula, a measured one (COD 9005017) in space group P3_221."]}, "run_times": {"this_property": ["Our DFT code, r²SCAN single point with density of states (12 atoms, 108 k-points, 1,183-point k-mesh for the density of states): 8 s on 16 vCPUs (AMD EPYC)."]}}